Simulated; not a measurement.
{"formula": "Cs2NaEuF6", "space_group": "Fm-3m", "property": "orbital make-up of the electronic states", "method": {"name": "r²SCAN, with Löwdin's projections of the states", "program": "our DFT code", "known_error": "In our tests on 61 crystals, our DFT code and VASP agreed within 0.05 eV on a centre and 1 point on a share nine times in ten, but another choice of orbitals often changes a share by 10 to 60% of itself, and typically moves a centre by 0.1 eV, or by 0.3 for an early metal's d and 0.7 for a metal's p."}, "notes": ["Our DFT code projects the states on free atoms' orbitals, made orthogonal by Löwdin's method, and our own script averages over energy, so counts and shares are approximate.", "A shell's centre is the mean energy of the middle 80% of its filled states, over all its element's atoms, and its marks are the means around their 10% and 90% points. Its count includes its share of the bonds, so a formally empty shell has one too.", "What a shell has below the lowest energy that is counted, as in the 2s bands of N, O and F, is left out, so its count can be short.", "Energies are from the valence-band top, and states are counted down to −12 eV, or −17 for Cs 5p. A shell may have gaps between its marks, so its centre is a mean and needn't be a level. Weight in a distant band can pull a mark far out, and the centre too.", "The shares of the highest filled and the lowest empty state are means over any states that are degenerate with them. Those within 0.3 eV can differ, since a flatter band nearby can outweigh that state.", "The rest of the states lies in shells that aren't named, such as most elements' outer s, or in no orbital, as between the atoms. Most metals' empty p shells aren't projected on, so their neighbours' counts and shares take in part of that weight.", "The empty d shell of Cs isn't projected on, so the other atoms' shares take in part of that weight.", "The d shell of Eu is wide enough to take in part of the neighbours' states, so its weight in the filled states can be too high.", "These states are calculated without spin–orbit coupling, which would split Cs 5p and Eu 4f.", "The remaining notes are on the crystal's structure and ground state.", "r²SCAN puts Eu's filled 4f levels too high, which narrows the gap of a compound of divalent Eu or closes it, and its volume can be 5% too small. It also binds trivalent Eu too weakly, by about 0.6 eV for each Eu atom beyond its usual error, in our test against measurement.", "Beside the open 4f shell of trivalent Ce, Eu or Yb, the gap in r²SCAN usually opens at the 4f levels, and was 4 to 8 times too narrow in our tests on five oxides.", "r²SCAN can choose the wrong magnetic order, or give one to a crystal that really has none."], "caution": "The crystal's structure or ground state is in some doubt; see the notes after the results.", "structure": {"cell": {"a": 9.102}, "sites": [["Cs", "8c", 0.25, 0.25, 0.25], ["Na", "4a", 0, 0, 0], ["Eu", "4b", 0.5, 0.5, 0.5], ["F", "24e", 0.2552, 0, 0]], "relaxed_in": "r²SCAN", "starting_structure": "a calculated one from the Alexandria database"}, "values": {"filled_shells": {"Cs 5p": {"electrons_per_atom": 5.9, "centre_eV": -6.12, "lower_mark_eV": -6.4, "upper_mark_eV": -5.1}, "Eu 5d": {"electrons_per_atom": 1.1, "centre_eV": -3.31, "lower_mark_eV": -6.2, "upper_mark_eV": -2.5}, "Eu 4f": {"electrons_per_atom": 6.1, "centre_eV": -0.62, "lower_mark_eV": -2.1, "upper_mark_eV": 0.0}, "F 2p": {"electrons_per_atom": 5.7, "centre_eV": -2.45, "lower_mark_eV": -3.3, "upper_mark_eV": -2.0}}, "shares_within_0.3_eV_of_the_valence_band_top_percent": {"Eu 4f": 88, "F 2p": 11, "the rest": 1}, "shares_within_0.3_eV_of_the_conduction_band_bottom_percent": {"Eu 4f": 91, "F 2p": 8, "the rest": 1}, "shares_of_the_highest_filled_state_percent": {"Eu 4f": 86, "F 2p": 13, "the rest": 1}, "shares_of_the_lowest_empty_state_percent": {"Eu 4f": 93, "F 2p": 6, "the rest": 1}, "other_spins_edge_below_the_valence_band_top_eV": 1.89, "other_spins_edge_above_the_conduction_band_bottom_eV": 3.74, "top_and_bottom_have_opposite_spins": false}, "ground_state": {"method": "r²SCAN", "program": "our DFT code", "energy_above_hull_meV_per_atom": 0, "magnetic_order": "ferromagnetic", "kind_of_order_is_decided_in_this_method": false}, "notes_on_the_results": {"notes": ["The highest energy at which Cs 5p holds most of the states is −5.80 eV, and the next band begins 2.10 eV above that.", "The remaining notes are on the crystal's structure and ground state.", "Its Eu has a moment of about 6 μB, which marks it as trivalent, or nearly so. The real trivalent ion has no moment in its ground state, since its orbital moment, which is left out here, cancels its spin. r²SCAN also puts its one empty majority-spin 4f level at or just above the Fermi level, which closes any real gap or makes it far too narrow.", "The magnetic order is undecided, since the lowest states are too close to rank with confidence.", "A distortion to a lower symmetry strains the crystal by up to 0.5% and shifts atoms by up to 0.02 Å, which is averaged out in the structure that is given."]}, "run_times": {"this_property": ["Our DFT code, r²SCAN single point with density of states (10 atoms, 6×6×6 k-mesh, 11×11×11 k-mesh for the density of states, spin-polarised): 25 s on 16 vCPUs (AMD EPYC)."]}}